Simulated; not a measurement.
{"formula": "Ba2CuF6", "space_group": "I4/mmm", "property": "vacancy", "of": {"defect": "F vacancy", "charge": 0}, "method": {"name": "r²SCAN supercell, relaxed in a fixed cell", "program": "dft", "known_error": "In 25 pure metals the vacancy's energy was 0.3 eV from the measured one on average and up to 1.1 eV off, and five vacancies other than O's in compounds with a gap were 0.2 to 1.1 eV too low; no alloy or metallic compound was checked, and of magnetic compounds only two oxides, whose O vacancies were 0.3 and 0.9 eV too high."}, "notes": ["Only the neutral defect was calculated, though in a crystal with a gap a charged one may cost less.", "An element's sites are numbered in the order in which the structure lists them.", "The remaining notes are on the crystal's structure and ground state.", "A measured crystal that otherwise matches it is reported with a distortion to a lower symmetry, which the calculated one lacks.", "A real form can lie above another if it is made at high pressure or temperature. DFT can also misrank two forms, as r²SCAN puts rutile above anatase, and hcp Co above bcc.", "r²SCAN can choose the wrong magnetic order, or give one to a crystal that really has none."], "caution": "Some of these results are doubtful; see the notes after them.", "structure": {"cell": {"a": 4.181, "c": 15.354}, "sites": [["Ba", "4e", 0, 0, 0.352], ["Cu", "2a", 0, 0, 0], ["F", "4c", 0, 0.5, 0], ["F", "4d", 0, 0.5, 0.25], ["F", "4e", 0, 0, 0.1206]], "relaxed_in": "r²SCAN", "starting_structure": "a calculated one from the Materials Project"}, "values": {"formation_energy_with_its_atom_put_in_its_element_eV": null, "element_as": null, "change_of_net_moment_muB": null}, "ground_state": {"method": "r²SCAN", "program": "dft", "energy_above_hull_meV_per_atom": 12, "magnetic_order": "antiferromagnetic"}, "notes_on_the_results": {"notes": ["Those differ slightly, which adds to the error of any difference between the runs, and can by itself fail a check.", "Its energy isn't settled. The crystal itself has a lower form, into which the defect lets it relax. With the atom put back, the supercell of 72 atoms relaxes to 9 meV per atom under the crystal, or 0.67 eV in all. There F has moved furthest, by 0.47 Å, and to within 0.1 Å the space group is Cmce. In a supercell of 72 atoms that repeats every 10.1 Å, the calculation gave 3.87 eV for the vacancy on F2, against F₂ molecules. That is after 0.28 eV was taken off, by an estimate, for electrons or holes that crowd the bands. The vacancy is set against the supercell relaxed without it, which lies 0.67 eV under the undistorted crystal. A lone vacancy's energy in this crystal may be very different, so nothing here counts as a value. A learned potential (PET-OMat) finds the crystal itself ready to distort, as DFT does, so DFT started from the undistorted crystal. Other minima weren't looked for, and one may be lower.", "The remaining notes are on the crystal's structure and ground state.", "The crystal lies 12 meV per atom above another structure of this formula, a measured one (COD 7221242) in space group Cmce.", "Without a U, the gap in r²SCAN of a compound with moments on an open d shell can be several times too narrow."]}, "run_times": {"this_property": ["The learned potential PET-OMat, relaxations of a supercell with a vacancy (71 atoms, 4 defect positions): 47 s on 16 vCPUs (AMD EPYC).", "r²SCAN relaxation in a fixed cell, 4 runs (12 k-points, spin-polarised): from 1.9 min (72 atoms, 5 steps) to 5.8 min (71 atoms, 10 steps) on 16 vCPUs (Intel Xeon), summing to 15 min.", "r²SCAN single point, 10 runs (spin-polarised): from 32 s (18 atoms, 48 k-points) to 8.6 min (71 atoms, 48 k-points) on 16 vCPUs (Intel Xeon), summing to 28 min.", "r²SCAN relaxation in a fixed cell (71 atoms, 12 k-points, spin-polarised, 21 steps): 93 min on 16 vCPUs (Intel Xeon).", "Together these used 37 vCPU-hours.", "Its runs, timed or not, include those on the perfect crystal, but not any shared ones behind its element's energy."]}}